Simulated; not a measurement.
{"formula": "MgGa2TiO6", "space_group": "R3", "property": "refractive index and optical absorption", "method": {"name": "r²SCAN by independent particles, moved to HSE06's gap, without excitons, local fields, phonons or spin–orbit coupling", "program": "dft", "known_error": "In our tests on 54 crystals with direct gaps over 1.2 eV, it missed the refractive index measured below the gap by 3% on average, while Abbe numbers were about a quarter too high, and absorption near the edge was often only half the measured."}, "notes": ["The onsets share the error of HSE06's gap. In our tests on 35 oxides of early transition metals to which it gave over 4 eV, HSE06's gap was always wider than the measured one, mostly an edge of absorption, by 1.0 eV on average.", "Coordinates of k are in the reciprocal axes of the conventional cell.", "The remaining notes are on the crystal's structure and ground state.", "In a wide-gap oxide of Ti, V, Nb, Ta, Mo or W, the gap in r²SCAN is typically 0 to 15% below the measured edge of absorption, by our tests."], "structure": {"cell": {"a": 5.025, "c": 13.615}, "sites": [["Mg", "3a", 0, 0, 0], ["Ga", "3a", 0, 0, 0.2144], ["Ga", "3a", 0, 0, 0.7078], ["Ti", "3a", 0, 0, 0.5004], ["O", "9b", 0.002, 0.315, 0.1079], ["O", "9b", 0.0445, 0.6803, 0.2713]], "relaxed_in": "r²SCAN", "starting_structure": "a calculated one from the Alexandria database"}, "values": {"refractive_index_at_long_wavelengths": 2.01, "electronic_permittivity": 4.04, "refractive_index_at_589_nm": 2.05, "refractive_index_at_589_nm_by_polarisation": {"across c": 2.07, "along c": 2.01}, "birefringence_at_long_wavelengths": 0.058, "birefringence_at_589_nm": 0.064, "abbe_number": 33, "onset_of_direct_absorption_at_1_per_μm_eV": 5.21, "onset_above_band_gap_eV": 0.11, "onset_of_direct_absorption_at_10_per_μm_eV": 5.29, "direct_absorption_at_589_nm_per_μm": 0, "efficiency_of_an_ideal_solar_cell_0.5_μm_thick_by_direct_absorption_percent": 0.0}, "ground_state": {"method": "r²SCAN", "program": "dft", "energy_above_hull_meV_per_atom": 55, "magnetic_order": "none"}, "notes_on_the_results": {"notes": ["Every transition is moved up by 1.30 eV, which makes the least direct gap 5.20 eV, as in HSE06. The band gap in HSE06 is 5.09 eV, and without phonons nothing is absorbed between the two.", "The transition across r²SCAN's least direct gap, at a point near k = (0, 0, 0.75), is weak: its Kane energy 2|p|²/m is 0.36 eV, as a mean over polarisations (0.54 across c and 0.00 along c). The first transition at that point whose mean Kane energy is 1 eV or more lies 1.89 eV higher. But absorption is strong just above that gap, so the transition across the least direct gap doesn't describe the edge.", "The polarisations' onsets lie close together: their spread, from where one reaches 1 per μm to where all do, is 0.06 eV.", "Up to 12 eV, the mean ε₂, smoothed by 0.1 eV, has peaks of 4.6 at 5.9 eV and 6.8 at 8.5 eV."]}, "run_times": {"this_property": ["HSE06 single point with band energies (10 atoms, 4×4×4 k-mesh, bands at 3 k-points): 16 s on 16 vCPUs (AMD EPYC).", "r²SCAN single point with independent-particle optics (10 atoms, 196 k-points, 72 bands, k·p interpolation between the k-points): 34 s on 4 vCPUs (AMD EPYC).", "r²SCAN single point with independent-particle optics (10 atoms, 196 k-points, 1 k-point for the optics, 21 empty bands): 15 s on 4 vCPUs (AMD EPYC).", "Together these used 7.5 vCPU-minutes."]}}